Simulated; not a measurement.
{"material": "amorphous SiO₂/largely crystalline HfO₂ with an oxide layer of 75% Na and 25% Ga", "family": "dipole layers between amorphous silica and largely crystalline hafnia", "design": {"dopant": "Ga", "codopant": "Na", "share": 75}, "added_cations_1e14_per_cm2": {"Ga": 1.81, "Na": 5.44}, "method": "Learned potentials made this structure. NEP89 quenched the two films, and PET-MAD relaxed them, and then, with every mass set to 25 u, melted the middle of the stack at 5000 K, held it at 3200 K for 4.5 ps, cooled it to 1400 K in 9 ps and then to 100 K, and relaxed it. r²SCAN at 500 eV (PAW, Γ point, dipole correction) then relaxed it for up to 12 steps, towards 0.12 eV/Å. Atoms tagged 0 stayed where the potentials put them, and those tagged 2 moved as one body. The undoped stacks' and crystalline oxides' values were calculated beforehand in the DFT code, with the same PAW files. A threshold shift is the vacuum step of a blank, which is the same stack with a layer of HfO₂, less this stack's.", "check_against_measurements": "This method missed its check: for six elements, differences between mean shifts were 0.32 V off, where 0.25 was allowed and predicting no change gives 0.44. That supports a large change's direction, and not its size. The other quantities are unchecked. No measured shift was compared for Ga. No measured shift was compared for Na.", "limits": "There is no silicon channel, gate metal or fixed charge, and the layer was put at the interface by hand. The potentials have no explicit long-range electrostatics. PET-MAD's energies favour large dipoles more than r²SCAN's do, so it probably exaggerates differences between layers. The slab's free faces can set its gap. The melt's height is fixed by an assumed volume for each oxide, which the added thickness mostly repeats.", "note": "This is one small glass. Its step scatters from glass to glass by 0.6 to 1.2 V, depending on the layer, so only the mean of many is a prediction. A state's shares are as the DFT code divides it among the atoms, and another division would give other shares.", "zero_of_the_shifts": "The blank only adds HfO₂ to HfO₂, which should shift nothing, yet its vacuum step lies 0.26 ± 0.05 V from that of the stack with no layer, for an unknown cause. So the zero of these shifts is unsure by about that much, and those from the blank were mostly more negative than the measured ones.", "threshold_shift_of_all_cells_V": {"mean": -1.174, "standard_error": 0.081, "cells": 125, "mean_from_the_stack_with_no_layer": -0.91}, "r2SCAN": {"vacuum_step_hafnia_less_silica_eV": -0.952, "slab_gap_eV": 4.072, "highest_filled_state_shares": {"O": 0.95, "Si": 0.02, "Hf": 0.01, "Na": 0.01, "Ga": 0.0}, "lowest_empty_state_shares": {"O": 0.39, "Si": 0.0, "Hf": 0.6, "Na": 0.0, "Ga": 0.0}, "threshold_shift_V": -1.047, "largest_force_left_eV_per_angstrom": 0.251, "dopants": {"Ga": {"effective_coordination_number": 3.93, "oxygen_bond_angstrom": 1.829, "share_of_its_oxygens_on_Si": 0.75, "share_of_its_oxygens_on_Hf": 0.38}, "Na": {"effective_coordination_number": 4.34, "oxygen_bond_angstrom": 2.326, "share_of_its_oxygens_on_Si": 0.5, "share_of_its_oxygens_on_Hf": 0.58}}, "Si_O_Si_bridges": 43, "oxygens_on_one_Si": 10, "O_O_bonds": 0}, "HSE06_on_that_structure": {"vacuum_step_hafnia_less_silica_eV": -1.066, "slab_gap_eV": 5.164}, "structure_from_the_learned_potentials": {"cell_angstrom": [10.5, 10.5, 28.0], "elements": "O O O O Si O O Si O O O Si O O Si O O Si O O O O O O O O O O Si O Si O Si O O Si O Si O O O O Si O Si O O Si O O Si Si Si O O Si O O O O O Si Si O Si Si O Si Si Si O O O O O O O O O O O Hf Hf O Hf Hf O O O O O O O O O O O O O Hf O Hf O Hf O O O Hf O O O O Hf O O O O O Hf O Hf O Hf Hf Hf Hf Hf Hf Hf Hf O O O Hf Hf O O Hf O O O Hf O Hf O Na Ga O Na Na O Na Ga Na O O O Na", "tags": "10111101010011110011001101001001100010001001010101010111000000010100100111211111222121211122212122222212121112221111221211211111212212222222111211111111111111", "positions_angstrom": [[1.198, 1.869, 10.006], [8.316, 8.392, 5.499], [2.243, 9.493, 14.09], [3.198, 3.187, 11.212], [1.712, 2.501, 11.461], [8.88, 4.876, 12.559], [6.318, 6.711, 5.32], [4.475, 3.581, 10.332], [1.421, 1.264, 5.574], [6.103, 0.37, 10.699], [6.534, 1.057, 5.999], [5.37, 5.598, 6.012], [4.841, 2.218, 9.478], [4.259, 4.912, 9.457], [5.95, 0.01, 12.322], [1.819, 1.528, 12.66], [9.181, 1.003, 5.64], [1.27, 0.757, 8.871], [6.539, 1.361, 13.072], [8.813, 2.292, 12.099], [0.269, 9.429, 5.775], [5.67, 9.144, 5.807], [6.764, 9.254, 12.838], [3.254, 7.507, 9.168], [2.613, 5.385, 7.615], [6.819, 6.532, 11.229], [7.86, 4.992, 8.176], [8.038, 2.604, 7.357], [5.836, 5.436, 11.925], [3.978, 0.631, 5.775], [2.709, 4.539, 6.231], [9.183, 6.274, 10.043], [2.743, 8.856, 10.061], [3.137, 3.019, 6.528], [5.168, 0.045, 8.072], [8.206, 8.943, 8.399], [1.417, 9.682, 9.475], [0.126, 0.5, 6.157], [1.202, 4.577, 5.638], [2.591, 0.856, 7.944], [0.65, 3.717, 11.753], [9.595, 8.329, 7.82], [6.825, 8.054, 6.081], [3.779, 10.113, 10.086], [2.78, 1.459, 6.443], [5.869, 3.95, 11.149], [8.992, 4.563, 5.836], [8.281, 7.306, 10.962], [10.44, 6.802, 5.846], [8.088, 2.996, 14.563], [10.389, 5.257, 6.319], [3.349, 8.978, 13.092], [3.793, 6.082, 8.455], [8.903, 0.432, 13.97], [9.207, 3.709, 10.059], [8.092, 1.773, 13.495], [3.939, 5.173, 5.343], [8.042, 10.459, 7.833], [7.034, 8.044, 7.71], [0.086, 0.824, 7.77], [4.993, 6.322, 7.412], [9.786, 8.22, 6.205], [7.77, 4.099, 6.826], [8.086, 8.654, 9.984], [9.235, 4.966, 9.046], [4.92, 0.572, 9.564], [6.305, 4.276, 6.168], [5.329, 0.082, 6.449], [9.546, 3.711, 11.695], [7.97, 1.132, 6.722], [10.423, 5.112, 7.954], [4.274, 7.782, 13.74], [6.203, 5.233, 13.532], [10.322, 3.333, 18.947], [5.853, 6.907, 22.626], [9.931, 7.007, 19.036], [4.82, 5.271, 16.888], [7.158, 3.522, 18.296], [7.869, 8.891, 17.948], [4.244, 5.659, 12.171], [8.616, 1.656, 20.864], [1.896, 8.653, 22.252], [4.482, 10.404, 21.153], [4.817, 1.608, 16.926], [9.73, 3.406, 21.153], [5.96, 5.054, 18.551], [5.894, 5.151, 20.67], [9.98, 5.458, 16.957], [8.289, 8.796, 15.367], [7.967, 6.054, 15.43], [8.295, 6.902, 22.678], [3.043, 10.404, 22.677], [3.367, 5.154, 20.865], [2.413, 8.813, 17.074], [0.602, 6.906, 22.624], [2.234, 4.514, 17.624], [5.853, 3.403, 22.628], [0.645, 8.652, 20.667], [3.044, 3.403, 22.68], [1.895, 5.153, 22.252], [8.294, 10.403, 22.676], [7.148, 8.653, 22.253], [2.063, 10.436, 18.936], [1.896, 1.652, 22.252], [1.956, 6.893, 18.646], [0.644, 5.154, 20.666], [9.971, 10.377, 18.916], [0.889, 8.652, 18.561], [4.722, 6.872, 19.05], [3.366, 1.655, 20.864], [8.618, 8.653, 20.863], [8.615, 5.155, 20.862], [8.755, 7.049, 16.952], [4.886, 8.588, 17.007], [3.719, 3.828, 14.878], [10.284, 8.537, 16.879], [8.294, 3.405, 22.68], [5.894, 1.646, 20.67], [3.432, 6.966, 17.281], [0.643, 1.645, 20.668], [3.638, 3.412, 16.833], [7.473, 0.954, 17.374], [7.146, 1.652, 22.254], [6.1, 8.436, 18.584], [3.487, 10.484, 17.525], [0.619, 5.238, 18.517], [0.703, 1.525, 18.439], [4.165, 5.727, 14.191], [4.481, 3.405, 21.156], [6.114, 1.808, 18.468], [3.044, 6.903, 22.678], [5.894, 8.652, 20.67], [2.359, 1.743, 17.198], [9.732, 10.405, 21.151], [7.146, 5.154, 22.254], [3.366, 8.654, 20.863], [0.603, 3.406, 22.622], [4.482, 6.906, 21.153], [5.854, 10.405, 22.626], [0.602, 10.404, 22.624], [10.249, 1.237, 16.7], [8.914, 10.23, 16.838], [7.151, 6.6, 18.178], [9.732, 6.904, 21.151], [8.997, 7.837, 12.323], [3.822, 1.957, 13.546], [8.436, 9.093, 13.552], [2.818, 6.437, 15.492], [7.405, 2.291, 10.148], [5.954, 8.603, 14.975], [4.62, 3.389, 18.934], [8.86, 3.246, 16.805], [7.941, 4.831, 14.143], [0.787, 0.701, 14.343], [2.71, 8.455, 11.63], [4.953, 10.375, 18.98], [4.411, 10.284, 12.774], [1.2, 7.948, 15.162]]}, "structure_after_r2SCAN": {"cell_angstrom": [10.5, 10.5, 28.0], "elements": "O O O O Si O O Si O O O Si O O Si O O Si O O O O O O O O O O Si O Si O Si O O Si O Si O O O O Si O Si O O Si O O Si Si Si O O Si O O O O O Si Si O Si Si O Si Si Si O O O O O O O O O O O Hf Hf O Hf Hf O O O O O O O O O O O O O Hf O Hf O Hf O O O Hf O O O O Hf O O O O O Hf O Hf O Hf Hf Hf Hf Hf Hf Hf Hf O O O Hf Hf O O Hf O O O Hf O Hf O Na Ga O Na Na O Na Ga Na O O O Na", "tags": "10111101010011110011001101001001100010001001010101010111000000010100100111211111222121211122212122222212121112221111221211211111212212222222111211111111111111", "positions_angstrom": [[1.225, 1.92, 9.947], [8.316, 8.392, 5.499], [2.936, 9.701, 14.409], [3.284, 3.122, 11.212], [1.809, 2.411, 11.423], [8.974, 4.772, 12.472], [6.318, 6.711, 5.32], [4.514, 3.555, 10.275], [1.421, 1.264, 5.574], [6.212, 0.35, 10.543], [6.534, 1.057, 5.999], [5.37, 5.598, 6.012], [4.81, 2.18, 9.421], [4.255, 4.845, 9.368], [6.172, -0.115, 12.127], [1.92, 1.274, 12.476], [9.181, 1.003, 5.64], [1.27, 0.757, 8.871], [6.733, 1.196, 12.923], [8.981, 2.158, 11.973], [0.269, 9.429, 5.775], [5.67, 9.144, 5.807], [6.988, 9.088, 12.496], [3.249, 7.482, 9.264], [2.613, 5.385, 7.615], [6.944, 6.489, 11.155], [7.86, 4.992, 8.176], [8.038, 2.604, 7.357], [5.956, 5.343, 11.746], [3.978, 0.631, 5.775], [2.709, 4.539, 6.231], [9.268, 6.279, 9.98], [2.738, 8.866, 10.149], [3.137, 3.019, 6.528], [5.168, 0.045, 8.072], [8.206, 8.943, 8.399], [1.43, 9.703, 9.53], [0.126, 0.5, 6.157], [1.202, 4.577, 5.638], [2.591, 0.856, 7.944], [0.768, 3.62, 11.805], [9.595, 8.329, 7.82], [6.825, 8.054, 6.081], [3.825, 10.07, 10.1], [2.78, 1.459, 6.443], [6.006, 3.888, 10.926], [8.992, 4.563, 5.836], [8.381, 7.289, 10.896], [10.44, 6.802, 5.846], [8.194, 2.843, 14.406], [10.389, 5.257, 6.319], [3.636, 8.944, 13.12], [3.793, 6.082, 8.455], [9.064, 0.291, 13.84], [9.306, 3.684, 10.015], [8.258, 1.63, 13.355], [3.939, 5.173, 5.343], [8.042, 10.459, 7.833], [7.034, 8.044, 7.71], [0.086, 0.824, 7.77], [4.993, 6.322, 7.412], [9.786, 8.22, 6.205], [7.77, 4.099, 6.826], [8.129, 8.656, 9.975], [9.235, 4.966, 9.046], [4.924, 0.56, 9.544], [6.305, 4.276, 6.168], [5.329, 0.082, 6.449], [9.672, 3.614, 11.636], [7.97, 1.132, 6.722], [10.423, 5.112, 7.954], [4.384, 7.603, 13.56], [6.263, 5.017, 13.32], [10.413, 3.045, 18.391], [5.9, 6.596, 22.049], [9.961, 6.699, 18.476], [4.9, 5.049, 16.189], [7.137, 3.232, 17.749], [7.891, 8.67, 17.527], [4.363, 5.562, 11.911], [8.663, 1.345, 20.286], [1.943, 8.342, 21.675], [4.529, 10.093, 20.576], [4.866, 1.312, 16.271], [9.776, 3.095, 20.576], [6.008, 4.794, 17.946], [5.941, 4.84, 20.093], [10.021, 5.194, 16.388], [8.325, 8.559, 15.032], [7.774, 5.916, 15.208], [8.342, 6.591, 22.101], [3.09, 10.093, 22.099], [3.414, 4.843, 20.287], [2.438, 8.36, 16.558], [0.649, 6.595, 22.047], [2.354, 4.339, 17.092], [5.9, 3.092, 22.05], [0.692, 8.341, 20.09], [3.091, 3.092, 22.103], [1.942, 4.842, 21.675], [8.342, 10.092, 22.099], [7.195, 8.342, 21.676], [2.169, 10.137, 18.185], [1.943, 1.34, 21.675], [1.97, 6.581, 18.218], [0.691, 4.843, 20.089], [10.057, 10.099, 18.385], [0.984, 8.375, 18.019], [4.729, 6.546, 18.476], [3.413, 1.344, 20.286], [8.665, 8.342, 20.286], [8.662, 4.844, 20.285], [8.824, 6.842, 16.605], [4.907, 8.232, 16.42], [3.68, 3.516, 14.383], [10.363, 8.304, 16.372], [8.341, 3.094, 22.102], [5.941, 1.335, 20.093], [3.391, 6.576, 16.798], [0.69, 1.334, 20.091], [3.653, 3.076, 16.324], [7.525, 0.736, 16.849], [7.193, 1.341, 21.677], [6.083, 8.174, 18.018], [3.542, 10.08, 16.637], [0.657, 4.943, 17.949], [0.826, 1.224, 17.901], [4.162, 5.403, 13.936], [4.528, 3.094, 20.579], [6.084, 1.49, 17.88], [3.091, 6.592, 22.1], [5.941, 8.34, 20.092], [2.38, 1.484, 16.511], [9.779, 10.094, 20.574], [7.194, 4.842, 21.677], [3.413, 8.343, 20.286], [0.65, 3.095, 22.045], [4.528, 6.595, 20.576], [5.901, 10.094, 22.048], [0.65, 10.093, 22.047], [10.298, 1.014, 16.242], [8.964, 10.002, 16.404], [7.214, 6.351, 17.826], [9.779, 6.593, 20.574], [9.253, 7.75, 12.18], [3.918, 1.564, 13.416], [8.612, 9.016, 13.313], [2.688, 6.13, 14.979], [7.498, 2.253, 10.015], [6.317, 7.732, 14.545], [4.626, 3.108, 18.316], [8.953, 2.932, 16.519], [7.98, 4.648, 14.0], [1.048, 0.808, 14.366], [2.656, 8.585, 11.777], [4.989, 10.077, 18.32], [4.662, 10.138, 12.596], [1.281, 7.797, 14.578]]}, "run_times": ["melt and quench of 2 cells with the learned potential PET-MAD, 64 runs (158 atoms): 2,685 to 6,241 s each on 4 vCPUs (AMD EPYC, Intel Xeon).", "r²SCAN relaxation, 125 runs (158 atoms): 138 to 780 s each on 16 vCPUs (AMD EPYC, Intel Xeon).", "HSE06 single point, 4 runs (158 atoms): 514 to 1,085 s each on 16 vCPUs (AMD EPYC, Intel Xeon)."]}